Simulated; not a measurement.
{"formula": "Ba3LuCrS6", "space_group": "R-3c", "property": "refractive index and optical absorption", "method": {"name": "r²SCAN+rVV10 by independent particles, moved to HSE06's gap, without excitons, local fields, phonons or spin–orbit coupling", "program": "dft", "known_error": "We have no test on magnets, and in our tests on 54 other crystals with direct gaps over 1.2 eV, it missed the refractive index measured below the gap by 3% on average."}, "notes": ["In a magnet one shift for all transitions is crude, and those within an ion's own shell, which colour many such crystals, are missing.", "HSE06 can open a false gap in a magnetic chalcogenide, pnictide or intermetallic compound of V, Cr, Fe, Co or Ni that is really a metal, or make a real gap far too wide: in one of our tests three times the measured one.", "The onsets share the error of HSE06's gap. In our tests on 44 magnetic insulators of 3d metals, HSE06 missed the measured gap, mostly an edge of absorption, by 0.7 eV on average, and was usually too wide.", "The remaining notes are on the crystal's structure and ground state.", "Without a U, the gap in r²SCAN+rVV10 of a compound with moments on an open d shell can be several times too narrow.", "r²SCAN+rVV10 can choose the wrong magnetic order, or give one to a crystal that really has none."], "values": {"refractive_index_at_long_wavelengths": 2.4, "electronic_permittivity": 5.74, "refractive_index_at_589_nm": 2.55, "refractive_index_at_589_nm_by_polarisation": {"across c": 2.49, "along c": 2.67}, "birefringence_at_long_wavelengths": 0.126, "birefringence_at_589_nm": 0.181, "abbe_number": 10, "onset_of_direct_absorption_at_1_per_μm_eV": 2.97, "onset_above_band_gap_eV": 0.04, "onset_of_direct_absorption_at_10_per_μm_eV": 3.26, "direct_absorption_at_589_nm_per_μm": 0, "efficiency_of_an_ideal_solar_cell_0.5_μm_thick_by_direct_absorption_percent": 5.0}, "structure": {"cell": {"a": 11.931, "c": 13.345}, "sites": [["Ba", "18e", 0.3765, 0, 0.25], ["Lu", "6a", 0, 0, 0.25], ["Cr", "6b", 0, 0, 0], ["S", "36f", 0.0245, 0.1742, 0.3871]], "relaxed_in": "r²SCAN+rVV10", "starting_structure": "a guess, made by putting other elements into another crystal's structure, and relaxing or resizing it with learned potentials"}, "ground_state": {"method": "r²SCAN+rVV10", "program": "dft", "energy_above_hull_meV_per_atom": 0, "magnetic_order": "antiferromagnetic"}, "notes_on_the_results": {"notes": ["Every transition is moved up by 0.67 eV, which makes the least direct gap 2.93 eV, as in HSE06. That is also its band gap.", "The transition across r²SCAN+rVV10's least direct gap, at Γ, is weak: its Kane energy 2|p|²/m is 0.29 eV, as a mean over polarisations (0.44 across c and 0.00 along c). That is summed over the 2 transitions within about 0.03 eV of the lowest. The first transition at that point whose mean Kane energy is 1 eV or more lies 0.56 eV higher.", "The polarisations' onsets lie close together: their spread, from where one reaches 1 per μm to where all do, is 0.02 eV.", "Up to 10 eV, the mean ε₂, smoothed by 0.1 eV, has peaks of 4.7 at 3.6 eV, 6.3 at 5.7 eV and 7.6 at 6.9 eV.", "Sunlight (AM1.5G) offers 2.3 mA/cm² above the band gap of 2.93 eV, of which a film 500 nm thick on a mirror, with no reflection at its front, absorbs 2.1. With only the radiative loss of a perfect absorber with that gap, a film's efficiency would be 5.0%."]}, "run_times": {"this_property": ["HSE06 single point with band energies (22 atoms, 3×3×3 k-mesh, bands at 4 k-points, spin-polarised): 2.8 min on 16 vCPUs (Intel Xeon).", "r²SCAN+rVV10 single point with independent-particle optics (22 atoms, 108 k-points, 255 bands, k·p interpolation between the k-points, spin-polarised): 76 s on 16 vCPUs (AMD EPYC).", "r²SCAN+rVV10 single point with independent-particle optics (22 atoms, 108 k-points, 1 k-point for the optics, 89 empty bands, spin-polarised): 2.2 min on 16 vCPUs (Intel Xeon).", "Together these used 1.7 vCPU-hours."]}}